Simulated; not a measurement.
{"formula": "Cu2MgSiSe4", "space_group": "Pmn2_1", "property": "barrier to an ion's migration", "of": {"ion": "Cu", "charge": 1, "mechanism": "interstitial", "path": "the easiest that leads in all three directions"}, "method": {"name": "r²SCAN in a supercell, on paths from nudged elastic bands in the learned potential PET-MAD", "program": "The DFT code, with UPET 0.3.1 and ASE 3.30 for the paths", "known_error": "For insulators' own interstitials we have compared only four barriers with measurements, and plain r²SCAN was 0.2 to 0.4 eV too low for F in three fluorites, and 0.06 for Ag in AgBr."}, "notes": ["The barrier is the least energy, above the lowest form of one isolated interstitial, at which the hops that were found join into one network in three directions. The energy to make the interstitial, its binding to other defects, and zero-point motion are left out.", "The supercell has 64 atoms and repeats every 12.3 Å, with the crystal's lattice held. The interstitial is made by adding Cu⁺, against a uniform background charge, so no polaron goes with it.", "The potential's own figures, the hops' lengths, the neighbours at the saddle and the size corrections come from structures that the learned potential PET-MAD relaxed and DFT didn't. The potential was trained on r²SCAN, and has no notion of charge.", "Each energy has its own size correction, for the strain between the defect and its periodic copies, which the potential finds in a cell of 256 atoms.", "The limiting hop is that of DFT's path, and needn't be the one that sets the potential's own barrier.", "The search follows a limited number of forms and hops, and can miss a lower path.", "Fixed settings of the search for hops, unless a run says otherwise: BFGS relaxes the defect's forms to 0.015 eV/Å or for 150 steps, whichever comes first. Each hop is first relaxed halfway along, in up to 5 of the roomiest ways past the atoms in between. Only hops that may bear on a barrier, and a few more, get a band, by one of those ways. Another way gets one only if its middle lies below that band's top, so a lower way can be missed. A band starts with 5 to 9 images between its ends, and has springs of 1 eV/Å² and the improved tangent. FIRE moves it to 0.3 eV/Å or for 25 steps, and then, with its top image climbing and looser limits for the others, to 0.04 eV/Å or for 80 steps. A band that passes a resting place is split there. A top image that hasn't settled is then moved on its own, by BFGS. A hop is given up if its ends relax to other places, if over 0.12 eV/Å is left on its top image, or if an atom jumps over 2.2 Å between images. In a larger cell BFGS relaxes each form and saddle to 0.01 eV/Å or for 110 steps, with a saddle kept from moving along its band. Any band still running 120 minutes into the search is stopped, and so is any relaxation at 180 minutes.", "Fixed settings of DFT's correction of a hop: it takes up to 10 quasi-Newton steps, which start from the potential's force constants and move no atom over 0.2 Å. They end once the next is predicted to change the energy by under 0.02 eV, or 0.06 after the last that is allowed, and that change is added. A saddle whose first forces reach 0.15 eV/Å (rms) is also tested by a step off it, if any step is left.", "The remaining notes are on the crystal's structure and ground state.", "r²SCAN puts Cu's and Ag's filled d levels too high, so such a compound's gap is typically 0.6 to 1.1 eV too narrow, and can close."], "values": {"barrier_in_all_three_directions_eV": 0.32, "hops_calculated_in_DFT": [{"between": "form B and form B", "length_Å": 3.43, "direction": "along a", "saddle_above_the_lowest_form_eV": 0.22}, {"between": "form B and form B", "atoms_move_by_Å": [2.53, 1.92], "saddle_above_the_lowest_form_eV": 0.22}, {"between": "form B and form D", "length_Å": 2.29, "saddle_above_the_lowest_form_eV": 0.23}, {"between": "form B and form D", "atoms_move_in_step": false, "atoms_move_by_Å": [3.57, 2.53], "saddle_above_the_lowest_form_eV": 0.24}, {"between": "form B and form D", "atoms_move_by_Å": [2.3, 1.92], "saddle_above_the_lowest_form_eV": 0.24}, {"between": "form B and form C", "length_Å": 3.06, "saddle_above_the_lowest_form_eV": 0.25}, {"between": "form A and form B", "atoms_move_by_Å": [2.54, 2.53], "saddle_above_the_lowest_form_eV": 0.26}, {"between": "form D and form C", "length_Å": 2.22, "direction": "in the bc plane", "saddle_above_the_lowest_form_eV": 0.28}, {"between": "form A and form A", "length_Å": 3.26, "direction": "along c", "saddle_above_the_lowest_form_eV": 0.32}, {"between": "form A and form B", "atoms_move_by_Å": [2.95, 1.92], "saddle_above_the_lowest_form_eV": 0.35}, {"between": "form A and form D", "atoms_move_by_Å": [2.95, 2.27], "saddle_above_the_lowest_form_eV": 0.35}, {"between": "form A and form B", "atoms_move_by_Å": [2.95, 2.53], "saddle_above_the_lowest_form_eV": 0.36}], "energy_above_the_lowest_form_eV": {"form A": 0.0, "form B": 0.05, "form D": 0.18}, "neighbours_of_the_moving_ion": {"at_the_limiting_saddle": "1 Si at 2.54 Å, 4 Se at 2.56 to 2.90 Å and 1 Cu at 2.40 Å", "nearest_other_atom_there": "Mg at 2.58 Å", "nearest_Si_there_had_they_not_moved": "2.46 Å"}, "size_correction_in_the_barrier_eV": 0.0, "by_the_learned_potential_alone": {"barrier_in_all_three_directions_eV": 0.36, "energies_along_the_limiting_hop_without_size_correction_eV": [0.0, 0.14, 0.36, 0.45, 0.32, 0.12, 0.01], "limiting_hop_bows_by_Å": 0.1}}, "structure": {"cell": {"a": 7.955, "b": 6.782, "c": 6.514}, "sites": [["Cu", "4b", 0.2474, 0.177, 0], ["Mg", "2a", 0, 0.3461, 0.4889], ["Si", "2a", 0, 0.6764, 0.9913], ["Se", "2a", 0, 0.3533, 0.8868], ["Se", "2a", 0, 0.6967, 0.344], ["Se", "4b", 0.2315, 0.8409, 0.8678]], "relaxed_in": "r²SCAN", "starting_structure": "a measured one from the Crystallography Open Database"}, "ground_state": {"method": "r²SCAN", "program": "dft", "energy_above_hull_meV_per_atom": 14, "magnetic_order": "none"}, "notes_on_the_results": {"notes": ["As the potential relaxes it, without DFT, the interstitial can rest in several forms. Form A is at (0.25, 0.50, 0.31), with 3 Se at 2.40 to 2.43 Å and 2 Mg at 2.71 to 3.15 Å. Form B, which is 0.06 eV higher, is at (0.22, 0.13, 0.71), with 4 Se at 2.38 to 2.69 Å, 1 Mg at 2.82 Å and 2 Cu at 2.37 to 2.54 Å. Form C, which is 0.28 eV higher, is at (0.00, 0.03, 0.95), with 3 Se at 2.39 Å and 1 Si at 2.63 Å. Form D, which is 0.29 eV higher, is at (0.50, 0.07, 0.13), with 3 Se at 2.50 to 2.53 Å, 1 Si at 3.00 Å and 2 Cu at 2.40 Å.", "For the lowest interstitial, the limiting saddle, 1 of the other forms and 5 of the other saddles, DFT's energy is that of a structure which the potential relaxed and DFT didn't, since DFT's forces on it were already small.", "On the potential's interstitial and saddle, r²SCAN found forces of 0.05 eV/Å (rms), for which the change from relaxing, under 0.02 eV, was only estimated.", "Of 40 candidate hops, the potential has a finished band for 32. With no correction for the cell's size, it has the limiting hop's top at 0.45 eV. The lowest hops that this calculation left to the potential are one from form A to form B, of 2.59 Å, with its top at 0.19 eV; one from form B to form B, of 4.53 Å along a, at 0.38 eV; one from form A to form C, in which 2 atoms move together, by 3.82 and 2.54 Å, at 0.39 eV. Those with no finished band include one from form A to form D, of 3.71 Å, whose roughly relaxed middle lies at 0.59 eV.", "The easiest path, which crosses the crystal along c, takes 0.22 eV, by a calculation that rests partly on structures which only the potential relaxed.", "In the supercell the potential has 0.27 eV for the saddle that limits its own easiest path, and on the same structures, with no atom moved, a second potential, PET-OMat, has 0.29 eV."]}, "run_times": {"this_property": ["The learned potential PET-MAD, relaxations and nudged elastic bands for an interstitial's hops, then single points of the smaller cell in PET-OMat (65 atoms, at least 32 paths, minima and saddles relaxed again with 257 atoms): 31 min on 16 vCPUs (AMD EPYC).", "The learned potential PET-MAD, finite-difference Hessian to precondition DFT's steps, 15 runs (65 atoms): 42 to 67 s each on 4 vCPUs, summing to 12 min.", "r²SCAN single point, 22 runs (65 atoms, 1 k-point, charged cell): 29 to 45 s each on 4 vCPUs (AMD EPYC), summing to 13 min.", "Together these used 10 vCPU-hours."]}}